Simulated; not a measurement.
{"formula": "Ag3Ga2AlSe6", "space_group": "I-4", "property": "spin–orbit splittings at the band edges", "method": {"name": "r²SCAN with spin–orbit coupling", "program": "dft", "known_error": "In our tests on 11 semiconductors with no atom heavier than tellurium, r²SCAN's split-off energies were typically 5% under the measured ones (in Carrier and Wei, arXiv:cond-mat/0403409), while its gaps are usually too narrow, and its spin splittings have had only one test against measurement (Sakano et al., arXiv:1205.3005)."}, "notes": ["The bands, and so the gap, were made self-consistent with spin–orbit coupling, with no atom moved.", "Coordinates of k are in the reciprocal axes of the conventional cell.", "The remaining notes are on the crystal's structure and ground state.", "r²SCAN puts Cu's and Ag's filled d levels too high, so such a compound's gap is typically 0.6 to 1.1 eV too narrow, and can close."], "structure": {"cell": {"a": 6.013, "c": 32.902}, "sites": [["Ag", "2a", 0, 0, 0], ["Ag", "2c", 0, 0.5, 0.25], ["Ag", "4e", 0, 0, 0.3341], ["Ag", "4f", 0, 0.5, 0.5832], ["Ga", "2b", 0, 0, 0.5], ["Ga", "2d", 0, 0.5, 0.75], ["Ga", "4e", 0, 0, 0.1667], ["Al", "4f", 0, 0.5, 0.0832], ["Se", "8g", 0.2147, 0.2506, 0.1244], ["Se", "8g", 0.2151, 0.251, 0.4581], ["Se", "8g", 0.2182, 0.2505, 0.7918]], "relaxed_in": "r²SCAN", "starting_structure": "a guess, made by putting other elements into another crystal's structure, and relaxing or resizing it with learned potentials"}, "values": {"r²SCAN_gap_without_the_coupling_eV": 1.13, "r²SCAN_gap_with_the_coupling_eV": 1.09, "valence_top_at": "near k = (0.04, 0, 0)", "conduction_bottom_at": "Γ", "valence_split_off_energy_eV": 0.21, "valence_spin_splitting_meV": 34, "valence_spin_splitting_coefficient_α_eV_Å": 0.38, "conduction_spin_splitting_meV": 0, "conduction_spin_splitting_coefficient_α_eV_Å": 0.06}, "ground_state": {"method": "r²SCAN", "program": "dft", "energy_above_hull_meV_per_atom": 0, "magnetic_order": "none"}, "notes_on_the_results": {"notes": ["Without the coupling, the valence edge at Γ has three levels within 262 meV. With it, the second pair of levels there lies 216 meV lower than the first, and the third 387 meV lower. That fits one threefold level which the crystal field has split, with a split-off energy of 213 meV, though the levels' orbitals weren't examined.", "Without the coupling, the conduction edge isn't a threefold level that lies clear of the other bands, so it gets no split-off energy.", "Spins at the valence edge: the band's two branches lie 34 meV apart. The edge lies 0.044 Å⁻¹ from Γ, where time reversal makes them meet, and 7.0 meV higher than the band there. Near Γ they part by 2αk, with a linear coefficient α of 0.38 eV Å across [0 0 1] and next to nothing along it. The spins turn the opposite way to k as k goes round the point, in Dresselhaus's pattern. Their component along any one axis makes up at most 50% of their squared length, with each direction of k weighted by its splitting squared. Rashba's pattern makes up 0% of the spins' squared length, with the same weights.", "Spins at the conduction edge: the band's two branches lie within 1 meV of each other. Near Γ they part by 2αk, with a linear coefficient α of 0.06 eV Å across [0 0 1] and next to nothing along it. The spins turn the opposite way to k as k goes round the point, in Dresselhaus's pattern. Their component along any one axis makes up at most 50% of their squared length, with each direction of k weighted by its splitting squared. Rashba's pattern makes up 0% of the spins' squared length, with the same weights."]}, "run_times": {"this_property": ["r²SCAN+SOC single point with band energies (24 atoms, 25 k-points, with a search for the band edges over many further k-points): 2.2 min on 16 vCPUs (AMD EPYC)."]}}